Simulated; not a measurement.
{"formula": "CsI", "space_group": "Pm-3m", "property": "the elastic constants, and the bulk, shear and Young's moduli", "method": {"name": "small strains, starting from the crystal as relaxed in optB88-vdW", "program": "VASP 6.6.1", "run_in": "optB88-vdW", "as_run": ["VASP strained the relaxed crystal, in optB88-vdW."], "in_general": "The cell is strained slightly along each independent direction, its atoms are relaxed, and the elastic constants are read from the stresses, in the ground state's own method and magnetic order. The moduli are Hill's means for a dense polycrystal at 0 K. They say how a perfect crystal gives at first, and nothing of when it yields or breaks. Our DFT code, VASP or ABINIT gives the forces and stresses, and our own scripts fit the constants to them. Outside our DFT code they also relax the atoms, and they correct VASP's stress for its cutoff."}, "notes": ["VASP strained the relaxed crystal, in optB88-vdW."], "structure": {"cell": {"a": 4.547}, "sites": [["Cs", "1a", 0, 0, 0], ["I", "1b", 0.5, 0.5, 0.5]], "relaxed_in": "optB88-vdW", "starting_structure": "a measured one from the Crystallography Open Database"}, "values": {"bulk_modulus_in_GPa": 14, "shear_modulus_in_GPa": 9, "Young's_modulus_in_GPa": 22}, "notes_on_the_results": {"notes": ["Elastic constants in GPa (atoms relaxed under strains of about 1%): C₁₁ = 26.5, C₁₂ = 8.1, C₄₄ = 8.4.", "A polycrystal, by Hill's mean: bulk modulus 14.2 GPa, shear modulus 8.7 GPa, Young's modulus 21.7 GPa, Poisson's ratio 0.25."]}, "run_times": {"this_calculation": ["The learned potential PET-OMat, finite-difference Hessian to precondition DFT's relaxation, 2 runs (2 atoms): 1 s each on 4 vCPUs.", "VASP, optB88-vdW relaxation in a fixed cell for the elastic constants, 2 runs (2 atoms, 256 k-points, 1 step): 29 to 33 s each on 16 vCPUs.", "Together these used 17 vCPU-minutes."]}}